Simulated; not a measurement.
{"formula": "RbFeNbS3", "space_group": "P2_1/m", "property": "electric field gradients and quadrupole couplings", "method": {"name": "r²SCAN", "program": "dft", "known_error": "In our tests on 74 crystals, none a known magnet or with a U, 83 quadrupole couplings lay typically 10% from the measured ones, but small ones can be far off, and in four salts with nearly degenerate d orbitals Fe's Mössbauer splittings were mostly 1.6 to 3 times too large."}, "notes": ["The gradients are for atoms at rest. Vzz is the tensor's principal value of largest size. A coupling is the size of eQVzz/h, for the isotope's tabulated quadrupole moment Q (Stone, IAEA, INDC(NDS)-0833, 2021). A site's number counts its element's sites in the structure's order.", "The gradients are those of the magnetic state, whose order, uneven filling of the orbitals or slight distortion can give a site a gradient or an asymmetry that the structure's symmetry forbids. Where it makes a site's atoms differ, the largest is given. An NQR line leaves out the hyperfine field of that order, which would split it.", "The remaining notes are on the crystal's structure and ground state.", "r²SCAN's large moments can open a gap in a chalcogenide or pnictide of Fe, Co or Ni that is really a metal, as FeSe is, though a real gap may also be over twice as wide.", "r²SCAN can choose the wrong magnetic order, or give one to a crystal that really has none.", "r²SCAN puts the magnetic metals Cr, Fe and Co too low in energy beside many of their compounds, so this crystal's energy above the hull may be too high."], "caution": "The crystal's structure or ground state is in some doubt; see the notes after the results.", "values": {"sites": {"Rb": {"Vzz_1e21_V_per_m2": -5.69, "asymmetry": 0.52, "isotope": "87Rb", "quadrupole_coupling_size_MHz": 18.4, "highest_NQR_line_MHz": 9.58}, "Fe": {"Vzz_1e21_V_per_m2": -1.77, "asymmetry": 0.31}, "Nb": {"Vzz_1e21_V_per_m2": -2.97, "asymmetry": 0.05, "Vzz_axis": "towards a neighbouring S", "isotope": "93Nb", "quadrupole_coupling_size_MHz": 22.9, "highest_NQR_line_MHz": 3.82}, "S1": {"Vzz_1e21_V_per_m2": -2.64, "asymmetry": 0.25, "isotope": "33S", "quadrupole_coupling_size_MHz": 4.43, "highest_NQR_line_MHz": 2.24}, "S2": {"Vzz_1e21_V_per_m2": -2.64, "asymmetry": 0.73, "isotope": "33S", "quadrupole_coupling_size_MHz": 4.43, "highest_NQR_line_MHz": 2.4}, "S3": {"Vzz_1e21_V_per_m2": 2.67, "asymmetry": 0.76, "isotope": "33S", "quadrupole_coupling_size_MHz": 4.48, "highest_NQR_line_MHz": 2.45}}}, "structure": {"cell": {"a": 8.671, "b": 3.571, "c": 9.575, "beta": 117.38}, "sites": [["Rb", "2e", 0.011, 0.25, 0.2543], ["Fe", "2e", 0.5215, 0.25, 0.6068], ["Nb", "2e", 0.474, 0.25, 0.1728], ["S", "2e", 0.3403, 0.25, 0.8673], ["S", "2e", 0.6785, 0.25, 0.4573], ["S", "2e", 0.7402, 0.25, 0.8568]], "relaxed_in": "r²SCAN", "starting_structure": "a calculated one from the Open Quantum Materials Database"}, "ground_state": {"method": "r²SCAN", "program": "dft", "energy_above_hull_meV_per_atom": 35, "magnetic_order": "antiferromagnetic", "kind_of_order_is_decided_in_this_method": false}, "notes_on_the_results": {"notes": ["By Löwdin's projections, Nb's d orbitals hold 4.01 electrons, and dxy + dx²−y² − (dxz + dyz)/2 − dz² is −0.16, with z along the axis of Vzz. These counts move charge from anions to cations, so they compare only between sites with like neighbours, and to about 0.03 electron. A positive imbalance makes Vzz more positive, but uneven p orbitals, which aren't counted, often outweigh it.", "The remaining notes are on the crystal's structure and ground state.", "The magnetic order is undecided, since the lowest states are too close to rank with confidence."]}, "run_times": {"this_property": ["r²SCAN single point with electric field gradients (24 atoms, 192 k-points, spin-polarised): 2.2 min on 16 vCPUs (Intel Xeon).", "r²SCAN single point (24 atoms, 192 k-points, spin-polarised): 2.9 min on 16 vCPUs (Intel Xeon).", "Together these used 81 vCPU-minutes."]}}